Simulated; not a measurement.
{"formula": "BeAsH", "space_group": "Pmc2_1", "property": "band gap", "method": {"name": "HSE06, without phonons or spin–orbit coupling, but for the values that name the coupling", "program": "dft", "known_error": "In our tests on 27 semiconductors to which it gave under 1 eV, HSE06 missed the measured gap by 0.2 eV on average."}, "notes": ["Coordinates of k are in the reciprocal axes of the conventional cell."], "structure": {"cell": {"a": 3.93, "b": 5.257, "c": 3.764}, "sites": [["Be", "2a", 0, 0.1472, 0], ["As", "2b", 0.5, 0.3503, 0.0639], ["H", "2a", 0, 0.1099, 0.6235]], "relaxed_in": "r²SCAN", "starting_structure": "a calculated one from the Open Quantum Materials Database"}, "values": {"band_gap_eV": 0.84, "gap_type": "indirect", "valence_top_at": "Γ", "conduction_bottom_at": "zone-boundary point k = (0.5, 0.5, 0)", "least_direct_gap_eV": 1.83, "least_direct_gap_at": "zone-boundary point k = (0.5, 0.5, 0)", "band_gap_with_spin_orbit_eV": 0.83}, "ground_state": {"method": "r²SCAN", "program": "dft", "energy_above_hull_meV_per_atom": 39, "band_gap_eV": 0.36, "magnetic_order": "none"}, "notes_on_the_results": {"notes": ["The gap with spin–orbit coupling is HSE06's, less the 0.01 eV that the coupling takes from the gap in r²SCAN on this structure."]}, "run_times": {"this_property": ["HSE06 single point with band energies (6 atoms, 245 k-points, bands at 1 k-point): 6 s on 16 vCPUs (Intel Xeon).", "r²SCAN+SOC single point with band energies (6 atoms, 200 k-points, with a search for the band edges over many further k-points): 9 s on 16 vCPUs (Intel Xeon).", "Together these used 4.0 vCPU-minutes.", "Of these, the runs added for a study of the band edges with spin–orbit coupling (methods run: r²SCAN+SOC) used 2.4 vCPU-minutes.", "A calculation may also rest on runs that weren't added for it."]}}